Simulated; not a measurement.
{"formula": "CoCrN2", "space_group": "I-42d", "property": "magnetocrystalline anisotropy and orbital moments", "method": {"name": "r²SCAN with spin–orbit coupling, in the projected form, by second variation, summed by tetrahedra, without the spins' canting", "program": "dft", "known_error": "On 20 ferromagnetic metals in our tests, given their measured structures and orders, it had the measured easy direction for 16 and the anisotropy constant within a factor of two for 10, but another order can reverse its sign. r²SCAN has no unique form for spins that can tilt. On 60 random magnets with small cells, in the DFT code but with smearing, older PAW data and coarser k-meshes, the spin–orbit part in its multicollinear form, which we trust less, differed from the projected form's by a median of 21%, and had the other sign for 6."}, "notes": ["The anisotropy field is 2K/M, the magnetic hardness is √(K/μ₀M²), and the bound on the energy product is for a coercivity as large as that field.", "The anisotropy is for 0 K, and includes the dipolar energy. We haven't tested the orbital moments against measurements.", "The remaining notes are on the crystal's structure and ground state.", "r²SCAN can give a metal moments that are too large, or that the real one lacks, and can choose the wrong order.", "r²SCAN puts the magnetic metals Cr, Fe and Co too low in energy beside many of their compounds, so this crystal's energy above the hull may be too high."], "caution": "Some of these results are doubtful; see the notes after them.", "values": {"anisotropy_constant_MJ_per_m3": 0.07, "anisotropy_energy_meV_per_magnetic_atom": 0.0091, "easy_axis": "c", "direction_is_clear_of_the_k_point_error": true, "anisotropy_field_T": 0.64, "magnetic_hardness_parameter": 1.08, "bound_on_the_energy_product_kJ_per_m3": 15, "spin_magnetisation_T": 0.28, "orbital_moments_μB": {"spins along c": {"Co": 0.078, "Cr": -0.017}, "spins along a": {"Co": 0.073, "Cr": -0.018}}}, "structure": {"cell": {"a": 4.368, "c": 8.703}, "sites": [["Co", "4a", 0, 0, 0], ["Cr", "4b", 0, 0, 0.5], ["N", "8d", 0.2703, 0.25, 0.125]], "relaxed_in": "r²SCAN", "starting_structure": "a calculated one from the Alexandria database"}, "ground_state": {"method": "r²SCAN", "program": "dft", "energy_above_hull_meV_per_atom": 78, "magnetic_order": "ferrimagnetic"}, "notes_on_the_results": {"notes": ["In the calculated order, spins are opposed in all of the Co–Cr pairs at 3.09 Å and in all at 4.35 Å. The real crystal's pattern can be another.", "Spin–orbit coupling is added to the collinear state by second variation. In r²SCAN the spin moments within atomic spheres are Co 2.12, Cr −1.44, N 0.21 μB. The magnetic atoms are taken to be those of Co and Cr.", "The easy axis is c. Spins at right angles to it, along a, cost 0.0091 meV per magnetic atom more, so K = 0.070 MJ/m³, to within about 0.033 from the k-points and how they are summed.", "In meV per magnetic atom, the energy along a less that along c is made of −0.0027 from spin–orbit coupling in second variation with smearing, +0.0009 from removing the smearing and +0.0108 from the dipolar fields between the atoms (without a sample's shape). Half the change in each element's spin–orbit energy is Co +0.0181, Cr −0.0218, N +0.0007. That splits what two elements cause together equally between them, and would add up to the first part if second order were exact.", "Orbital moments are means over a site's atoms, projected on orthogonalised (Löwdin) atomic orbitals, in second variation, and positive where parallel to the atom's spin.", "The elements' parts nearly cancel, so second variation may be far off a self-consistent result.", "The dipolar part is summed over the spin density of the run without spin–orbit coupling. It leaves out each atom's field on itself, taking an atom to be all the points that lie nearest to it. With touching spheres as the atoms, it would be +0.0102 meV per magnetic atom, in place of +0.0108.", "In its projected form, r²SCAN sees the spin density only along the direction that is being tested, so a tilt of the spins away from that direction has no exchange field. Symmetry lets the spins cant when they lie along some of these directions. The projected form leaves out the energy of that canting, which can exceed the whole anisotropy, and reverse its sign.", "The finest k-mesh has 3,456 points. The directions' energies are summed on it by tetrahedra, which have no smearing but converge more slowly with the k-mesh. The density, the spin and orbital moments and the elements' shares have a Gaussian smearing of 0.1 eV. The PAW data and the cutoff, of 561 eV, are the defaults of the DFT code.", "The remaining notes are on the crystal's structure and ground state.", "The ground state's bands, in r²SCAN, touch or overlap only slightly, and that functional can close a real gap."]}, "run_times": {"this_property": ["r²SCAN single point (8 atoms, 432 k-points, spin-polarised): 20 s on 4 vCPUs (Intel Xeon).", "NumPy and SciPy, dipolar sum over the spin density: 4 s on 4 vCPUs (Intel Xeon).", "r²SCAN single point with force-theorem magnetic anisotropy, continued from the converged state (8 atoms, 432 k-points, 3,456-point k-mesh for the non-self-consistent bands, spin-polarised): 3.0 min on 4 vCPUs (Intel Xeon).", "Together these used 14 vCPU-minutes."]}}